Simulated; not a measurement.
{"formula": "BiB2O4F", "space_group": "P3_2", "property": "point defect", "of": {"defect": "F on O's site", "site": ["O", "3a", 0.149, 0.5914, 0.3149]}, "method": {"name": "r²SCAN supercell at one k-point, searched from several starting structures in PBEsol, corrected for its size, and set against HSE06's band edges", "program": "VASP 6.6.1, with our DFT code for the band edges and the permittivity, and pydefect 0.10.1 for the correction", "known_error": "This sort of defect wasn't checked systematically, but donors' levels deeper than 0.1 eV were 0.4 eV from measured ones on average, and anion vacancies' 0.6 eV; formation energies were 0.5 eV off for Schottky and Frenkel pairs, nearly all in halides, and a like calculation of neutral oxygen vacancies was 0.8 eV off."}, "notes": ["Only the nearest neighbours are listed, so longer bonds may be left out. In such a compound of Bi, HSE06's gap may be too wide as well as too narrow, and the levels' depths err with it. The edges' error also passes into the formation energies of charged states, and of those with a shallow or localised carrier.", "The remaining notes are on the crystal's structure and ground state.", "With spin–orbit coupling a gap in r²SCAN is usually too narrow, so it needn't be nearer the real one than the gap without."], "caution": "Some of these results are doubtful; see the notes after them.", "structure": {"cell": {"a": 6.722, "c": 6.47}, "sites": [["Bi", "3a", 0.0393, 0.4331, 0], ["B", "3a", 0.017, 0.3965, 0.4506], ["B", "3a", 0.0237, 0.9035, 0.0018], ["O", "3a", 0.0375, 0.0946, 0.886], ["O", "3a", 0.149, 0.5914, 0.3149], ["O", "3a", 0.1529, 0.3528, 0.6007], ["O", "3a", 0.3108, 0.1089, 0.6404], ["F", "3a", 0.5763, 0.1445, 0.9025]], "relaxed_in": "r²SCAN", "starting_structure": "a measured one from the Crystallography Open Database"}, "values": {"host_band_gap_eV": 5.95, "stable_charges": [1, -1], "further_charges_may_be_stable": true, "transition_levels": [{"charges": "+1/-1", "above_valence_band_eV": 4.29, "below_conduction_band_eV": 1.66}], "formation_energy_with_fermi_level_at_valence_band_top_eV": {"+1": -2.82, "0": 1.9, "-1": 5.76}, "formation_energy_with_fermi_level_in_mid_gap_eV": 0.16, "growth_for_these_energies": {"favours_the_defect": "most", "chemical_potentials_from_elements_at_0_K_eV": {"F": -3.48, "O": -2.76}, "in_equilibrium_with": ["elemental Bi", "solid BiF₃ from the Materials Project", "solid B₂O₃ from the Materials Project"]}, "opposite_growth": {"chemical_potentials_from_elements_at_0_K_eV": {"F": -2.99, "O": -1.1}, "in_equilibrium_with": ["O₂ gas at 1000 K and 1 bar", "solid BiB₃O₆ from the Materials Project", "solid Bi₃B₅O₁₂ from the Materials Project"], "adds_to_formation_energy_eV": 1.17}, "capture_of_a_carrier": {"charge_before": -1, "captures": "hole", "zero_phonon_line_eV": 3.87, "relaxation_energy_eV": 1.2, "mean_phonon_energy_meV": 47, "huang_rhys_factor": null, "classical_barrier_to_nonradiative_capture_eV": 1.49, "emission_peak_if_radiative_eV": 2.67, "emission_width_at_300_K_eV": 0.66}}, "ground_state": {"method": "r²SCAN", "program": "our DFT code", "energy_above_hull_meV_per_atom": 0, "magnetic_order": "none"}, "notes_on_the_results": {"notes": ["Charges from +1 to −3 were calculated, in a supercell of 72 atoms whose images lie 9.3 Å apart. There, at one mean-value k-point, away from Γ, VASP relaxed 20 defect structures with PBEsol, and then, with r²SCAN, the best at each charge that the defect held. A relaxation stops, often at its first step in the second functional, once it is predicted to gain under 4 meV more in the first or 8 meV in the second, and that gain is counted. One that runs out of steps may have up to 50 meV left. The size correction (after Kumagai and Oba) uses a static permittivity of 12.3 to 14.9 by axis. Of three sites it is on the one that is lowest at a charge of +1, by 0.40 and 0.62 eV in PBEsol. Its other charges were started only there, and on another site its levels may differ. Of the four sites that O has, only three were calculated.", "Aligned by the mean electrostatic potential, HSE06's valence-band top lies 0.77 eV below r²SCAN's, and its conduction-band bottom 0.26 eV above r²SCAN's, whose gap is 4.92 eV with the supercell's settings. These values leave out spin–orbit coupling, which narrows the ground state's gap by 0.91 eV. Unless it is said below, a deep level stays put while those edges move, so its depth changes by that edge's shift.", "The level (+1/−1) takes more than one electron at once (negative U), and there the charge 0 lies 0.42 eV higher.", "At a charge of +1, it has 1 B at 1.51 Å, where O had 1 B at 1.45 Å and 2 Bi at 2.19 to 2.25 Å (of which 2 Bi are now 2.45 to 2.56 Å away). At a charge of −1, it has 1 B at 1.43 Å, where O had 1 B at 1.45 Å and 2 Bi at 2.19 to 2.25 Å (of which 2 Bi are now 2.64 to 3.02 Å away), and lies 1.4 Å off the site, and one F atom has moved 1.0 Å away from the defect's site. At a charge of −3, it has 1 B at 1.49 Å, where O had 1 B at 1.45 Å and 2 Bi at 2.19 to 2.25 Å (of which 2 Bi are now 2.69 to 2.96 Å away), and lies 1.4 Å off the site, and one F atom has moved 1.2 Å towards the defect's site.", "At a charge of −1 the defect can capture a hole from the valence-band top, which frees 3.87 eV. The atoms then move, by 7.2 amu^½ Å in mass-weighted distance, and give 1.20 eV to phonons, so the emission peaks at 2.67 eV. Of that relaxation, 0.41 eV is the correction for the cell's size, mostly for the ions' polarisation beyond it. The motion and its forces are only those within the cell. By the forces that set off that motion, the phonons' mean energy is 47 meV, and so the Huang–Rhys factor is 25. That makes the band 0.56 eV wide at half its height in the cold, and 0.66 eV at 300 K. The two states' parabolas cross 1.5 eV up, which is the classical barrier to capture without light. Any error in HSE06's gap passes into these energies. This capture is at the level (0/−1), 3.87 eV above the valence-band top and 2.08 eV below the conduction-band bottom. That isn't among the levels above, since the state at a charge of 0 misses being stable by 0.42 eV where it comes nearest. In that state, with one unpaired electron and 72% of the atoms' spin on two Bi, it has 1 B at 1.43 Å, where O had 1 B at 1.45 Å and 2 Bi at 2.19 to 2.25 Å (of which 2 Bi are now 2.58 to 2.91 Å away), and lies 1.0 Å off the site, and one F atom has moved 0.8 Å away from the defect's site. Stiff modes rule the phonons' mean energy, and far softer ones the atoms' motion, so that Huang–Rhys factor can't be trusted. The hole is taken from its band's edge, though by this method it first traps itself in this crystal, by 0.90 eV, which would lower the zero-phonon line by as much. In our tests in GaN, this method's emission peaks were 0.15 to 0.9 eV too low.", "At a charge of −3 at least one starting structure didn't settle, or rearranged the whole cell, and is left out.", "At a charge of −3, but for the move of the conduction-band bottom to HSE06's, electrons are bound hardly more deeply than in the perfect crystal, if at all, and may lie on the host. So that charge isn't counted. Whether a charge more negative than −1 is stable isn't known, since that turns on an energy that this method can't give.", "These numbers aren't settled, and are only for information. With the Fermi level at the valence-band top, the formation energy came out at 11.40 eV at a charge of −2 and 16.38 eV at −3. Counted from the valence-band top, the runs put the level (−1/−3) at 5.31 eV.", "F₂ and O₂ are taken as no richer than at 1000 K and 1 bar, and all else is at 0 K. With the Fermi level less than 2.82 eV above the valence-band top, or less than 0.19 eV below the conduction-band bottom, its energy is below zero, so it would form until it had pushed the Fermi level back.", "The remaining notes are on the crystal's structure and ground state.", "Without spin–orbit coupling, a wide gap in r²SCAN of an oxide of Bi is typically within about 10% of the measured edge of absorption."]}, "run_times": {"this_property": ["Our DFT code, r²SCAN single point (24 atoms, 4×4×4 k-mesh): 18 s on 4 vCPUs (AMD EPYC).", "Our DFT code, HSE06 single point with band energies (24 atoms, 3×3×3 k-mesh, bands at 4 k-points): 93 s on 16 vCPUs (AMD EPYC).", "Our DFT code, r²SCAN single point with band energies (24 atoms, 96 k-points, bands at 4 k-points): 23 s on 4 vCPUs (AMD EPYC).", "Our DFT code, r²SCAN DFPT Γ-point phonons, permittivity and Born charges with their ground state (24 atoms, 4×4×4 k-mesh, further k-points of its own for the field's response): 48 s on 16 vCPUs (AMD EPYC).", "pydefect, finite-size charge corrections, 24 runs: 2 to 3 s each on 4 vCPUs, summing to 56 s.", "Its runs, timed or not, include those on the perfect crystal, and any on an element, but not those behind its hull of competing phases."]}}